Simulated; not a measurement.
{"formula": "SnSb2O6", "space_group": "P-31m", "property": "spin–orbit splittings at the band edges", "method": {"name": "r²SCAN with spin–orbit coupling", "program": "dft", "known_error": "In our tests on 11 semiconductors with no atom heavier than tellurium, r²SCAN's split-off energies were typically 5% under the measured ones (in Carrier and Wei, arXiv:cond-mat/0403409), while its gaps are usually too narrow, and its spin splittings have had only one test against measurement (Sakano et al., arXiv:1205.3005)."}, "notes": ["The bands, and so the gap, were made self-consistent with spin–orbit coupling, with no atom moved.", "The crystal has an inversion, which with time reversal keeps every level twofold, so no band's spins are split.", "Coordinates of k are in the reciprocal axes of the conventional cell.", "The remaining notes are on the crystal's structure and ground state.", "The gap in r²SCAN is typically 20 to 30% too narrow, by our tests."], "values": {"r²SCAN_gap_without_the_coupling_eV": 1.6, "r²SCAN_gap_with_the_coupling_eV": 1.59, "valence_top_at": "near k = (0.33, 0.33, 0.17)", "conduction_bottom_at": "A", "valence_spin_splitting_meV": 0, "valence_spin_splitting_coefficient_α_eV_Å": 0, "conduction_spin_splitting_meV": 0, "conduction_spin_splitting_coefficient_α_eV_Å": 0}, "structure": {"cell": {"a": 5.313, "c": 5.267}, "sites": [["Sn", "1a", 0, 0, 0], ["Sb", "2d", "1/3", "2/3", 0.5], ["O", "6k", 0.3753, 0, 0.2914]], "relaxed_in": "r²SCAN", "starting_structure": "a calculated one from the Alexandria database"}, "ground_state": {"method": "r²SCAN", "program": "dft", "energy_above_hull_meV_per_atom": 161, "magnetic_order": "none"}, "notes_on_the_results": {"notes": ["Without the coupling, neither edge is a threefold level that lies clear of the other bands, so no split-off energy is given."]}, "run_times": {"this_property": ["r²SCAN+SOC single point with band energies (9 atoms, 81 k-points, with a search for the band edges over many further k-points): 11 s on 16 vCPUs (Intel Xeon)."]}}